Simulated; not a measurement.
{"formula": "LaPdAgZn", "space_group": "R3m", "property": "plasma frequency and Fermi velocity", "method": {"name": "r²SCAN", "program": "The DFT code and BoltzTraP2 26.3.1", "known_error": "In our tests on 28 metals, its plasma frequencies missed the measured ones by 13% in the median and were mostly too high, most of all in the magnets Fe and FeSn, at 1.7 and 2.6 times the measured."}, "notes": ["BoltzTraP2 interpolated the bands from 264 irreducible k-points. The sums over the Fermi surface are at 300 K, without spin–orbit coupling. The plasma frequency is Drude's, unscreened. All electrons are taken to have one mean free path λ, which isn't calculated. Correlations that make electrons heavier are left out."], "structure": {"cell": {"a": 4.499, "c": 14.798}, "sites": [["La", "3a", 0, 0, 0], ["Pd", "3a", 0, 0, 0.2106], ["Ag", "3a", 0, 0, 0.7919], ["Zn", "3a", 0, 0, 0.5169]], "relaxed_in": "r²SCAN", "starting_structure": "a calculated one from the Alexandria database"}, "values": {"plasma_frequency_eV": 4.61, "rms_fermi_velocity_1e5_m_per_s": 5.69, "resistivity_times_mean_free_path_1e-16_ohm_m2": 14.6, "lowest_plasma_frequency_eV": 3.14, "highest_plasma_frequency_eV": 5.19, "resistivity_times_mean_free_path_along_best_axis_1e-16_ohm_m2": 12.0, "resistivity_times_mean_free_path_along_worst_axis_1e-16_ohm_m2": 26.2}, "ground_state": {"method": "r²SCAN", "program": "dft", "energy_above_hull_meV_per_atom": 63, "magnetic_order": "none"}, "notes_on_the_results": {"notes": ["The plasma frequency is 5.19 eV in the ab plane and 3.14 along c, with a root mean square of 4.61. On their own k-mesh, these sums have 0.54 states per eV and atom at the Fermi level.", "The resistivity times λ is 12.0 × 10⁻¹⁶ Ω m² in the ab plane and 26.2 along c, with a harmonic mean of 14.6."]}, "run_times": {"this_property": ["r²SCAN single point with band energies, 3 runs (4 atoms, 675 k-points): from 26 s (bands at 111 k-points) to 45 s (bands at 320 k-points) on 4 vCPUs (Intel Xeon), summing to 1.9 min.", "BoltzTraP2, band interpolation and Boltzmann transport, 2 runs (4 atoms): 7 s (2 bands, 111 irreducible k-points) and 8 s (4 bands, 264 irreducible k-points) on 4 vCPUs (AMD EPYC).", "Together these used 8.5 vCPU-minutes."]}}